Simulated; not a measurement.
{"formula": "Sc3Hf3FeBi2", "space_group": "P-62m", "property": "plasma frequency and Fermi velocity", "method": {"name": "r²SCAN", "program": "The DFT code and BoltzTraP2 26.3.1", "known_error": "In our tests on 28 metals, its plasma frequencies missed the measured ones by 13% in the median and were mostly too high, most of all in the magnets Fe and FeSn, at 1.7 and 2.6 times the measured."}, "notes": ["BoltzTraP2 interpolated the bands from 108 irreducible k-points. The sums over the Fermi surface are at 300 K, without spin–orbit coupling. The plasma frequency is Drude's, unscreened. All electrons are taken to have one mean free path λ, which isn't calculated. Correlations that make electrons heavier are left out.", "These are the figures of the magnetic order that is given, and can change much with that order.", "The remaining notes are on the crystal's structure and ground state.", "r²SCAN puts the magnetic metals Cr, Fe and Co too low in energy beside many of their compounds, so one that has been made can seem unstable, most of all where that element is among its competing phases.", "r²SCAN can give a metal moments that are too large, or that the real one lacks, and can choose the wrong order."], "structure": {"cell": {"a": 7.714, "c": 3.968}, "sites": [["Sc", "3f", 0.389, 0, 0], ["Hf", "3g", 0.7762, 0, 0.5], ["Fe", "1a", 0, 0, 0], ["Bi", "2d", "1/3", "2/3", 0.5]], "relaxed_in": "r²SCAN", "starting_structure": "a calculated one from the Open Quantum Materials Database"}, "values": {"plasma_frequency_eV": 1.99, "rms_fermi_velocity_1e5_m_per_s": 3.18, "resistivity_times_mean_free_path_1e-16_ohm_m2": 41.4, "lowest_plasma_frequency_eV": 1.39, "highest_plasma_frequency_eV": 2.83, "resistivity_times_mean_free_path_along_best_axis_1e-16_ohm_m2": 20.4, "resistivity_times_mean_free_path_along_worst_axis_1e-16_ohm_m2": 85.7, "spin_polarisation_of_current_percent": 63}, "ground_state": {"method": "r²SCAN", "program": "dft", "energy_above_hull_meV_per_atom": 66, "magnetic_order": "ferromagnetic"}, "notes_on_the_results": {"notes": ["The plasma frequency is 1.39 eV in the ab plane and 2.83 along c, with a root mean square of 1.99.", "The resistivity times λ is 85.7 × 10⁻¹⁶ Ω m² in the ab plane and 20.4 along c, with a harmonic mean of 41.4.", "The mean plasma frequency is 1.79 eV for the majority spin and 0.86 eV for the minority spin, which add in squares. In these sums the two spins have 0.27 and 0.07 states per eV and atom, with root-mean-square velocities of 3.22 and 3.04 × 10⁵ m/s. With one relaxation time, the current's spin polarisation is 63%, in favour of the majority spin."]}, "run_times": {"this_property": ["r²SCAN single point with band energies, 3 runs (9 atoms, 624 k-points, spin-polarised): from 31 s (bands at 49 k-points) to 72 s (bands at 320 k-points) on 16 vCPUs, summing to 2.5 min.", "BoltzTraP2, band interpolation and Boltzmann transport, 2 runs (9 atoms, 12 bands): 3 s (49 irreducible k-points) and 6 s (108 irreducible k-points) on 4 vCPUs (Intel Xeon).", "Together these used 41 vCPU-minutes."]}}